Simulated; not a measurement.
{"step": "SiFI* → SiI* + F*", "face": "Mo₅Si₃(110)", "about": "Part of a network of reactions for the thermal atomic layer deposition of Mo5Si3 on itself. The slab was cut from the crystal at rev-vdW-DF2's lattice (a = 9.661, c = 4.905 Å), and is 6.8 Å thick, with its lowest 39% of atoms held and Si outermost. In rev-vdW-DF2 it had the lowest surface energy of 18 endings of 3 low-index faces that aren't polar, each in its smallest cell, at chemical potentials midway between those of the film's equilibria with its two neighbouring solids. In rev-vdW-DF2's tests of this slab with Cl, CO and an adatom, a finer k-mesh than the energies' moved an energy of adsorption by up to 0.01 eV (0.7%), a wider cell (where the site was the same) by 0.010 eV (0.5%), and more held layers by 0.11 eV (5.8%), where the percentages are of those energies' mean size.", "method": "Plane-wave PAW DFT in our DFT code. rev-vdW-DF2 made the structures and vibrations, from starts that learned potentials proposed, and r²SCAN+rVV10, optB88-vdW and RPBE are single points on those structures. optB88-vdW is close kin to rev-vdW-DF2, so their agreement shows little, and RPBE has no dispersion, so it binds large fragments too weakly. A star marks what is adsorbed. Each fragment is alone in its cell on a clean face, where a film that grows is crowded and rough. Energies are electronic, with no zero-point energy unless they say so. The slab is Mo30Si24, with its lowest 21 atoms held, in a cell of 1.01 nm² by 22.5 Å, with a dipole correction. Its k-mesh is 2×2 shifted for structures and 3×3 for energies, which are extrapolated from a Gaussian smearing of 0.2 eV. Each energy had a search for lower electronic states. rev-vdW-DF2's also tested for a magnet, and the other methods have spin only where it found one. Wavenumbers are with the slab held still, so by the reduced mass the stretch of a bond to one of its atoms is too low, by up to about half where that atom is much the lighter. Reactants and products are each at their lowest found, and apart, from runs that aren't among those timed here. Atoms count as bonded within 1.22 times the sum of their covalent radii plus 0.1 Å, and hollows of different stacking aren't told apart.", "search": "The learned potential PET-MAD began 18 scans and 40 guesses with the bonds half made, and refined the lowest, which it also tried at 24 other places. Another learned potential climbed from 32 copies of the lowest tops. DFT tried 2 of the lowest paths, and a lower one may exist. Moves between sites and conformers are taken to be faster than the step. One calculator jumped between all these structures, which is the likely cause of any warning on its trajectory's energy.", "known_errors": ["Against 15 barriers of small molecules on Ru, Rh, Ir and NiAl, derived from measurements (three are those of functionals that match molecular beams, one of them RPBE), the mean absolute error was 0.41 eV (46% of the mean size) in rev-vdW-DF2, 0.50 (55%) in r²SCAN+rVV10, 0.35 (39%) in optB88-vdW and 0.16 (18%) in RPBE. On average rev-vdW-DF2 put the 7 from the gas 0.56 eV (77%) too low, the 5 splittings on the surface 0.29 eV (31%) too low and the 3 recombinations 0.28 eV (22%) too high. In rev-vdW-DF2, 29 differences between them of over 0.2 eV (0.87 on average) were 58% off, and 86% had the right sign. So rev-vdW-DF2 missed our pass mark (0.2 eV and 25%, with differences under 50% off and 85% right in sign). RPBE met it. Trends between faces are barely tested. No measured case had a halogen, a precursor or a large ligand, or was on Mo or a silicide.", "A random 162 steps were searched again on PET-MAD alone, about three times as hard and from another seed. In rev-vdW-DF2 its top was over 0.1 eV lower (about 14% of a typical barrier) in 24, and that much higher in 11. Only 10 of the lower ones were converged saddles that lead to the products, and those were at most 0.5 eV lower.", "As a test of the program alone, VASP made r²SCAN+rVV10 single points on the same structures for 1099 steps of smaller fragments without spin. Its barriers differed from our DFT code's by a mean 0.004 eV (0.6% of their mean size), and by at most 0.03."], "outcome": "The top is a saddle that was converged on DFT's forces, with a negative curvature along its mode. DFT relaxations from its two sides gave the structures before and after it. Those could stop at 0.05 eV/Å, so either may be a shelf and no true minimum.", "top_above_the_reactants_eV": {"rev-vdW-DF2": 0.83, "r²SCAN+rVV10": 0.92, "optB88-vdW": 0.84, "RPBE": 0.84, "range": "0.09 eV, 10% of their mean size (0.09 eV without RPBE)"}, "reaction_energy_eV": {"rev-vdW-DF2": 0.32, "r²SCAN+rVV10": 0.3, "optB88-vdW": 0.35, "RPBE": 0.25, "range": "0.10 eV, 33% of their mean size (0.05 eV without RPBE)", "signs": "agree"}, "rates": {"about": "By transition-state theory, at kT/h over the highest in free energy of the top and the two sides, with no tunnelling, diffusion or count of equivalent paths. Where two fragments meet, a constant is per site, and is to be multiplied by both coverages. The adsorbate's atoms vibrate harmonically on a rigid slab, with imaginary modes and those under 50 cm⁻¹ raised to that, which understates the entropy of what is loosely bound.", "°C": [200, 300, 400], "forward": {"rev-vdW-DF2_zero_point_change_to_the_top_eV": -0.02, "rev-vdW-DF2_prefactor_over_the_top_at_300_°C_per_s": "2.4e+12", "log10_rate_constant_per_s": {"rev-vdW-DF2": [3.7, 5.2, 6.3], "r²SCAN+rVV10": [2.8, 4.5, 5.7], "optB88-vdW": [3.6, 5.1, 6.2], "RPBE": [3.6, 5.1, 6.2], "range": [0.9, 0.7, 0.6], "range_without_RPBE": [0.9, 0.7, 0.6]}}, "backward": {"rev-vdW-DF2_zero_point_change_to_the_top_eV": -0.01, "rev-vdW-DF2_prefactor_over_the_top_at_300_°C_per_s": "2.6e+12", "log10_rate_constant_per_s": {"rev-vdW-DF2": [7.1, 8.0, 8.7], "r²SCAN+rVV10": [5.9, 7.1, 7.9], "optB88-vdW": [7.3, 8.2, 8.8], "RPBE": [6.2, 7.3, 8.1], "range": [1.4, 1.1, 0.9], "range_without_RPBE": [1.4, 1.1, 0.9]}}}, "in_rev-vdW-DF2": {"apart": {"SiFI*": "Si to 2 Mo", "F*": "F to 1 Si", "SiI*": "Si to 2 Mo and 1 Si"}, "along_the_path": {"before": {"eV_against_the_top_on_the_structures_mesh": -0.78, "parting_F1–Si2_Å": 1.63, "bonded": "Si to 2 Mo"}, "top": {"eV_against_the_top_on_the_structures_mesh": 0.0, "parting_F1–Si2_Å": 2.36, "bonded": "F to 1 Si; Si to 2 Mo"}, "after": {"eV_against_the_top_on_the_structures_mesh": -0.09, "parting_F1–Si2_Å": 3.1, "bonded": "F to 1 Si; Si to 2 Mo and 1 Si"}}, "at_the_top": {"bonds_to_the_slab_Å": {"F1–Si(s)": [1.72], "Si2–Mo(s)": [2.41, 2.41]}, "own_bonds_Å": {"Si2–I3": 2.44}, "bader_charge_e": -0.78, "bader_charges_e": {"F1": -0.89, "Si2": 0.56, "I3": -0.45}, "work_function_eV": {"clean": 4.92, "with_it": 4.92}, "d_band_centre_of_the_bonded_atoms_when_clean_eV": -0.32, "largest_move_of_a_slab_atom_Å": 0.2, "wavenumbers_cm-1": "86i 27 29 111 151 162 260 449 481", "structure_Å": "F1 0.00 0.00 0.96; Si2 -1.73 1.61 1.01; I3 -1.97 1.83 3.43; Si(s) 0.15 -0.13 -0.75; Mo(s) -0.80 2.72 -0.91; Mo(s) -2.77 0.60 -0.91"}}, "run_times": ["a search for a fragment's poses with the learned potential PET-MAD (57 atoms): 319 s on 16 vCPUs (AMD EPYC).", "a search for a step's saddles with the learned potential PET-MAD (57 atoms): 772 s on 16 vCPUs (Intel Xeon).", "rev-vdW-DF2 search for a saddle and its ends in our DFT code, with the learned potential PET-MAD choosing the steps (57 atoms): 738 s on 16 vCPUs (Intel Xeon).", "rev-vdW-DF2 relaxation of a slab in our DFT code (54 atoms): 20 s on 16 vCPUs (AMD EPYC).", "rev-vdW-DF2 single point on a slab in our DFT code, with a search for lower electronic states, 3 runs (54 to 57 atoms): 14 to 279 s each on 16 vCPUs (AMD EPYC, Intel Xeon).", "r²SCAN+rVV10 single point on a slab in our DFT code, with a search for lower electronic states, 2 runs (54 to 57 atoms): 105 to 111 s each on 16 vCPUs (AMD EPYC, Intel Xeon).", "optB88-vdW single point on a slab in our DFT code, with a search for lower electronic states, 2 runs (54 to 57 atoms): 19 to 28 s each on 16 vCPUs (AMD EPYC).", "RPBE single point on a slab in our DFT code, with a search for lower electronic states, 2 runs (54 to 57 atoms): 16 to 46 s each on 16 vCPUs (AMD EPYC, Intel Xeon).", "searches for saddles and their ends with a learned potential, and not DFT (57 atoms): 18 s on one shared H100.", "rev-vdW-DF2 force constants of an adsorbate by finite differences in our DFT code (57 atoms): 205 s on 16 vCPUs (Intel Xeon)."]}